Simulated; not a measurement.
{"formula": "Ba2CaB6O12", "space_group": "R-3", "property": "spin–orbit splittings at the band edges", "method": {"name": "r²SCAN with spin–orbit coupling", "program": "dft", "known_error": "In our tests on 11 semiconductors with no atom heavier than tellurium, r²SCAN's split-off energies were typically 5% under the measured ones (in Carrier and Wei, arXiv:cond-mat/0403409), while its gaps are usually too narrow, and its spin splittings have had only one test against measurement (Sakano et al., arXiv:1205.3005)."}, "notes": ["The bands, and so the gap, were made self-consistent with spin–orbit coupling, with no atom moved.", "The crystal has an inversion, which with time reversal keeps every level twofold, so no band's spins are split.", "Coordinates of k are in the reciprocal axes of the conventional cell.", "The remaining notes are on the crystal's structure and ground state.", "The gap in r²SCAN is typically 20 to 30% too narrow, by our tests."], "values": {"r²SCAN_gap_without_the_coupling_eV": 5.71, "r²SCAN_gap_with_the_coupling_eV": 5.71, "valence_top_at": "near k = (0.63, −0.36, 0.43)", "conduction_bottom_at": "Γ", "valence_spin_splitting_meV": 0, "valence_spin_splitting_coefficient_α_eV_Å": 0, "conduction_spin_splitting_meV": 0, "conduction_spin_splitting_coefficient_α_eV_Å": 0}, "measured": ["Measured: optical gap 6.97 eV (single crystal, UV transmission cutoff)."], "structure": {"cell": {"a": 7.174, "c": 17.607}, "sites": [["Ba", "6c", 0, 0, 0.2084], ["Ca", "3a", 0, 0, 0], ["B", "18f", 0.0463, 0.218, 0.5839], ["O", "18f", 0.0008, 0.2499, 0.9131], ["O", "18f", 0.0443, 0.2104, 0.4142]], "relaxed_in": "r²SCAN", "starting_structure": "a measured one from the Crystallography Open Database"}, "ground_state": {"method": "r²SCAN", "program": "dft", "energy_above_hull_meV_per_atom": 0, "magnetic_order": "none"}, "notes_on_the_results": {"notes": ["Without the coupling, neither edge is a threefold level that lies clear of the other bands, so no split-off energy is given."]}, "run_times": {"this_property": ["r²SCAN+SOC single point with band energies (21 atoms, 50 k-points, with a search for the band edges): 2.2 min on 16 vCPUs (AMD EPYC)."]}}